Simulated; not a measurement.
{"formula": "Ba4OF6", "space_group": "P4_2/nmc", "property": "band gap under pressure", "method": {"name": "r²SCAN, from cells of slightly less and more volume with the shape and atoms relaxed, at 0 K", "program": "dft", "known_error": "In our tests of r²SCAN on nine mostly stiff crystals without moments, the gap's dE/d ln V was on average 1.0 eV from the measured one and its dE/dP 7 meV per GPa, though a soft crystal's error per GPa can be many times that."}, "notes": ["The remaining notes are on the crystal's structure and ground state.", "The gap of a halide in r²SCAN is typically 25 to 35% too narrow, by our tests."], "caution": "The crystal's structure or ground state is in some doubt; see the notes after the results.", "structure": {"origin_choice": 2, "cell": {"a": 8.701, "c": 6.255}, "sites": [["Ba", "8g", 0.25, 0.0037, 0.0441], ["O", "2a", 0.75, 0.25, 0.75], ["F", "4d", 0.25, 0.25, 0.2851], ["F", "8f", 0.5276, 0.4724, 0.25]], "relaxed_in": "r²SCAN", "starting_structure": "a calculated one from the Materials Project"}, "values": {"gap_slope_with_pressure_meV_per_GPa": 46.5, "gap_slope_with_log_volume_eV": -2.64, "least_direct_gap_slope_with_log_volume_eV": -2.63, "hydrostatic_bulk_modulus_GPa": 56.7}, "ground_state": {"method": "r²SCAN", "program": "dft", "energy_above_hull_meV_per_atom": 25, "band_gap_eV": 3.99, "magnetic_order": "none"}, "notes_on_the_results": {"notes": ["With 2% less and more volume (steps of 0.02 in ln V), and the shape and atoms relaxed, the pressure changes by +1.19 and −1.08 GPa, which is a bulk modulus of 56.7 GPa. Each 1% of volume changes a by 0.34% and c by 0.32%.", "The r²SCAN gap changes by +50 meV when squeezed and by −56 meV when stretched, so dE/d ln V is −2.64 eV and dE/dP is 46.5 meV per GPa.", "The gap stays direct, so the least direct gap has nearly the same slope.", "The remaining notes are on the crystal's structure and ground state.", "Learned potentials relaxed some other structures of this formula and put them higher, and DFT didn't calculate them, so one may still be lower."]}, "run_times": {"this_property": ["r²SCAN relaxation in a fixed cell, 5 runs (22 atoms, 72 k-points): from 11 s (1 step) to 16 s (5 steps) on 16 vCPUs (AMD EPYC), summing to 66 s.", "r²SCAN single point with band energies, 3 runs (22 atoms, 24 k-points, bands at 32 k-points): 10 to 15 s each on 16 vCPUs (AMD EPYC), summing to 37 s.", "Together these used 27 vCPU-minutes."]}}